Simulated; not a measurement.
{"series": "N on C's site in different crystals, at a charge of +1, as a scatterer of heat", "what_changes": "the host, in order of its own conductivity", "about": "These values are gathered from the members' own records, and the series may have further members that aren't given here. A pair of members is compared in the methods that have both. The methods disagree on it if two put it in opposite orders, each by more than any stated margin, and it's otherwise too close to tell if one is within that margin. Signs are counted likewise. A percentage is null where the mean size is within the margin. Agreement between methods doesn't show that they're right.", "quantities": [{"quantity": "the thermal resistivity that 1e20 defects per cm³ add at 300 K, in m K/kW", "methods_and_checks": ["Each value is from VASP's force constants in that method, our T-matrix for one defect, and phono3py's Boltzmann equation, with our own sum over the three lowest branches. HSE06 and PBEsol take part of their force constants from r²SCAN, so the three aren't independent. Scattering by free carriers is left out, and for dopants that give them the measured added resistivity is typically four times r²SCAN's. For other impurities r²SCAN's is typically off by a factor of 1.6, either way. Both missed our pass mark of 1.5. Defects nearly always lower the conductivity, so the tally of signs says little here."], "members": [{"member": "4H-SiC", "note": "It's at 2b (0.3333, 0.6667, 0.4381).", "r²SCAN": 0.0968, "HSE06": 0.0814, "PBEsol": 0.0829}, {"member": "3C-SiC"}, {"member": "diamond", "r²SCAN": 0.133, "HSE06": 0.0883, "PBEsol": 0.109}]}, {"quantity": "the fall in the conductivity, as a mean over directions, at 300 K with 1e20 defects per cm³, in per cent", "methods_and_checks": ["Each value is from VASP's force constants in that method, our T-matrix for one defect, and phono3py's Boltzmann equation, with our own sum over the three lowest branches. HSE06 and PBEsol take part of their force constants from r²SCAN, so the three aren't independent. Scattering by free carriers is left out, and for dopants that give them the measured added resistivity is typically four times r²SCAN's. For other impurities r²SCAN's is typically off by a factor of 1.6, either way. Both missed our pass mark of 1.5. Defects nearly always lower the conductivity, so the tally of signs says little here."], "members": [{"member": "4H-SiC", "note": "It's at 2b (0.3333, 0.6667, 0.4381).", "HSE06": 3.6, "PBEsol": 3.3}, {"member": "3C-SiC"}, {"member": "diamond", "r²SCAN": 23.0, "HSE06": 18.2, "PBEsol": 19.5}]}, {"quantity": "the guest's mean stiffness against being moved alone, as a change in per cent from that of the atom that it replaces", "methods_and_checks": ["Each value is from VASP's force constants in that method, our T-matrix for one defect, and phono3py's Boltzmann equation, with our own sum over the three lowest branches. HSE06 and PBEsol take part of their force constants from r²SCAN, so the three aren't independent. Scattering by free carriers is left out, and for dopants that give them the measured added resistivity is typically four times r²SCAN's. For other impurities r²SCAN's is typically off by a factor of 1.6, either way. Both missed our pass mark of 1.5."], "members": [{"member": "4H-SiC", "note": "It's at 2b (0.3333, 0.6667, 0.4381).", "r²SCAN": -28.0, "HSE06": -26.0, "PBEsol": -28.0}, {"member": "3C-SiC", "r²SCAN": -27.0, "HSE06": -26.0, "PBEsol": -27.0}, {"member": "diamond", "r²SCAN": -18.0, "HSE06": -15.0, "PBEsol": -17.0}], "agreement": {"margin": 2.0, "all methods": {"on_each_member's_sign": {"agree": 3, "disagree": 0}, "on_each_pair's_order": {"agree": 2, "disagree": 0, "too_close_to_tell": 1}}, "HSE06 against r²SCAN": {"on_each_member's_sign": {"agree": 3, "disagree": 0}, "on_each_pair's_order": {"agree": 2, "disagree": 0, "too_close_to_tell": 1}, "mean_difference": 2.0, "mean_absolute_difference_as_percent_of_the_mean_size": 8.2, "mean_absolute_difference_in_changes_between_members_as_percent_of_their_mean_size": 20.0}, "PBEsol against r²SCAN": {"on_each_member's_sign": {"agree": 3, "disagree": 0}, "on_each_pair's_order": {"agree": 2, "disagree": 0, "too_close_to_tell": 1}, "mean_difference": 0.333, "mean_absolute_difference_as_percent_of_the_mean_size": 1.4, "mean_absolute_difference_in_changes_between_members_as_percent_of_their_mean_size": 10.0}}}]}